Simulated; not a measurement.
{"formula": "C9H10Br2O", "space_group": "P-1", "property": "orbital make-up of the electronic states", "method": {"name": "r²SCAN+rVV10, with Löwdin's projections of the states", "program": "our DFT code", "known_error": "In our tests on 61 crystals, our DFT code and VASP agreed within 0.05 eV on a centre and 1 point on a share nine times in ten, but another choice of orbitals often changes a share by 10 to 60% of itself, and typically moves a centre by 0.1 eV, or by 0.3 for an early metal's d and 0.7 for a metal's p."}, "notes": ["Our DFT code projects the states on free atoms' orbitals, made orthogonal by Löwdin's method, and our own script averages over energy, so counts and shares are approximate.", "A shell's centre is the mean energy of the middle 80% of its filled states, over all its element's atoms, and its marks are the means around their 10% and 90% points. Its count includes its share of the bonds, so a formally empty shell has one too.", "What a shell has below the lowest energy that is counted, as in the 2s bands of N, O and F, is left out, so its count can be short.", "Energies are from the valence-band top, and states are counted down to −12 eV. A shell may have gaps between its marks, so its centre is a mean and needn't be a level. Weight in a distant band can pull a mark far out, and the centre too.", "The shares of the highest filled and the lowest empty state are means over any states that are degenerate with them. Those within 0.3 eV can differ, since a flatter band nearby can outweigh that state.", "The rest of the states lies in shells that aren't named, such as most elements' outer s, or in no orbital, as between the atoms.", "These states are calculated without spin–orbit coupling, which would split Br 4p.", "The remaining notes are on the crystal's structure and ground state.", "In a crystal of molecules, the gap in r²SCAN+rVV10 was typically 35 to 45% narrower than by G₀W₀ in our tests."], "structure": {"cell": {"a": 7.303, "b": 8.693, "c": 8.778, "alpha": 67.32, "beta": 76.47, "gamma": 67.85}, "sites": [["C", "2i", 0.0115, 0.3456, 0.3529], ["C", "2i", 0.0958, 0.2121, 0.1284], ["C", "2i", 0.1096, 0.1957, 0.2898], ["C", "2i", 0.1896, 0.0733, 0.0669], ["C", "2i", 0.2251, 0.0346, 0.394], ["C", "2i", 0.2536, 0.0122, 0.566], ["C", "2i", 0.3004, 0.9127, 0.171], ["C", "2i", 0.3168, 0.8949, 0.3331], ["C", "2i", 0.3957, 0.7832, 0.9585], ["H", "2i", 0.0113, 0.6913, 0.513], ["H", "2i", 0.0086, 0.3364, 0.0482], ["H", "2i", 0.1125, 0.0321, 0.6451], ["H", "2i", 0.176, 0.092, 0.9403], ["H", "2i", 0.2447, 0.8118, 0.9331], ["H", "2i", 0.3203, 0.1065, 0.5644], ["H", "2i", 0.3508, 0.8798, 0.6239], ["H", "2i", 0.4052, 0.769, 0.4108], ["H", "2i", 0.4579, 0.8853, 0.872], ["H", "2i", 0.4891, 0.6564, 0.9462], ["O", "2i", 0.3982, 0.7679, 0.1258], ["Br", "2i", 0.1835, 0.4985, 0.2892], ["Br", "2i", 0.2488, 0.5066, 0.7224]], "relaxed_in": "r²SCAN+rVV10", "starting_structure": "a measured one from the Crystallography Open Database"}, "values": {"filled_shells": {"C 2p": {"electrons_per_atom": 2.8, "centre_eV": -4.94, "lower_mark_eV": -8.8, "upper_mark_eV": -1.3}, "H 1s": {"electrons_per_atom": 0.7, "centre_eV": -5.38, "lower_mark_eV": -9.4, "upper_mark_eV": -2.8}, "O 2p": {"electrons_per_atom": 4.1, "centre_eV": -4.62, "lower_mark_eV": -8.1, "upper_mark_eV": -1.0}, "Br 4p": {"electrons_per_atom": 5.1, "centre_eV": -2.2, "lower_mark_eV": -5.3, "upper_mark_eV": -1.2}}, "shares_within_0.3_eV_of_the_valence_band_top_percent": {"C 2p": 63, "O 2p": 22, "Br 4p": 11, "H 1s": 3, "the rest": 1}, "shares_within_0.3_eV_of_the_conduction_band_bottom_percent": {"C 2p": 55, "Br 4p": 27, "O 2p": 2, "H 1s": 2, "the rest": 15}, "shares_of_the_highest_filled_state_percent": {"C 2p": 63, "O 2p": 23, "Br 4p": 10, "H 1s": 3, "the rest": 1}, "shares_of_the_lowest_empty_state_percent": {"C 2p": 54, "Br 4p": 27, "H 1s": 2, "O 2p": 1, "the rest": 16}}, "ground_state": {"method": "r²SCAN+rVV10", "program": "our DFT code", "energy_above_hull_meV_per_atom": 173, "magnetic_order": "none"}, "run_times": {"this_property": ["Our DFT code, r²SCAN+rVV10 single point with density of states (44 atoms, 48 k-points, 504-point k-mesh for the density of states): 1.9 min on 16 vCPUs (AMD EPYC)."]}}